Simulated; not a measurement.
{"formula": "Cr2TiTe4", "space_group": "C2/m", "property": "Raman spectrum", "method": {"name": "harmonic modes at Γ, from force constants by displacements in r²SCAN+rVV10", "program": "The DFT code, with our own scripts for the modes and their symmetries", "known_error": "In our tests on 8 metals, half of 23 measured Raman lines were met within 2.1%, but three were 13 to 15% off."}, "notes": ["Only a few kinds of bond are examined in naming a mode's motion, so it may also stretch others.", "The lines' areas aren't calculated.", "Scattering by magnons is left out.", "The k-points can move a metal's low modes far: in our tests a denser mesh raised one by half in one metal, and made a large imaginary one real in another.", "The values leave out spin–orbit coupling.", "The remaining notes are on the crystal's structure and ground state.", "r²SCAN+rVV10 can give a metal moments that are too large, or that the real one lacks, and can choose the wrong order."], "caution": "Some of these results are doubtful; see the notes after them.", "structure": {"cell": {"a": 14.369, "b": 3.937, "c": 7.02, "beta": 118.48}, "sites": [["Cr", "4i", 0.2594, 0, 0.2761], ["Ti", "2a", 0, 0, 0], ["Te", "4i", 0.1235, 0, 0.45], ["Te", "4i", 0.3667, 0, 0.0315]], "relaxed_in": "r²SCAN+rVV10", "starting_structure": "a calculated one from the Materials Project"}, "values": {"lines_allowed_by_symmetry": 9, "strongest_line_cm-1": null, "strongest_line_percent_of_area": null, "strongest_line_efficiency_1e-9_per_cm_per_sr": null, "total_efficiency_1e-9_per_cm_per_sr": null, "lines": [{"frequency_cm-1": 78, "symmetry": "Bg", "kinetic_energy_and_motion": "Te 81%, Cr 19%"}, {"frequency_cm-1": 80, "symmetry": "Ag", "kinetic_energy_and_motion": "Te 92%"}, {"frequency_cm-1": 103, "symmetry": "Ag", "kinetic_energy_and_motion": "Te 88%"}, {"frequency_cm-1": 113, "symmetry": "Bg", "kinetic_energy_and_motion": "Te 100%"}, {"frequency_cm-1": 123, "symmetry": "Ag", "kinetic_energy_and_motion": "Te 94%"}, {"frequency_cm-1": 143, "symmetry": "Ag", "kinetic_energy_and_motion": "Te 93%"}, {"frequency_cm-1": 204, "symmetry": "Bg", "kinetic_energy_and_motion": "Cr 81%, Te 19%; stretches Cr–Te"}, {"frequency_cm-1": 204, "symmetry": "Ag", "kinetic_energy_and_motion": "Cr 80%, Te 20%; stretches Cr–Te"}, {"frequency_cm-1": 223, "symmetry": "Ag", "kinetic_energy_and_motion": "Cr 87%; stretches Cr–Te"}], "optical_modes_by_where_symmetry_allows_them": {"Raman": "6Ag + 3Bg", "infrared": "3Au + 6Bu"}}, "ground_state": {"method": "r²SCAN+rVV10", "program": "dft", "energy_above_hull_meV_per_atom": 0, "magnetic_order": "ferromagnetic"}, "notes_on_the_results": {"notes": ["In r²SCAN+rVV10 the crystal has no gap, so any laser would be in resonance.", "A separate calculation of its harmonic spectrum, by frozen waves, found no imaginary mode at its own wavevectors.", "The remaining notes are on the crystal's structure and ground state.", "An estimate puts this formula's other structure higher. It rests on a stored DFT result in the DFT code's r²SCAN, shifted by a fit to the scale of the DFT code's r²SCAN+rVV10. Only the shift depends on a structure that a learned potential relaxed."]}, "run_times": {"this_property": ["r²SCAN+rVV10 finite-difference Γ-point phonons with their ground state (7 atoms, 512 k-points, spin-polarised): 12 min on 16 vCPUs (AMD EPYC)."]}}